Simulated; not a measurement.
{"formula": "Rb2Hg2SnTe4", "space_group": "C2/m", "property": "point defect", "of": {"defect": "Hg on Sn's site"}, "method": {"name": "r²SCAN+rVV10 supercell at one k-point, searched from several starting structures in PBEsol, corrected for its size, and set against HSE06's band edges", "program": "VASP 6.6.1, with our DFT code for the band edges and the permittivity, and pydefect 0.10.1 for the correction"}, "notes": ["Charges from +2 to −2 were calculated, in a supercell of 54 atoms whose images lie 12.1 Å apart. There, at one mean-value k-point, away from Γ, VASP relaxed 19 defect structures with PBEsol, and then, with r²SCAN+rVV10, the best at each charge that the defect held. A relaxation stops, often at its first step in the second functional, once it is predicted to gain under 4 meV more in the first or 8 meV in the second, and that gain is counted. One that runs out of steps may have up to 50 meV left. The size correction (after Kumagai and Oba) uses a static permittivity of 11 to 76 by axis."], "caution": "Some of these results are doubtful; see the notes after them.", "structure": {"cell": {"a": 17.044, "b": 4.646, "c": 8.559, "beta": 109.46}, "sites": [["Rb", "4i", 0.1297, 0, 0.5712], ["Hg", "4i", 0.334, 0, 0.0225], ["Sn", "2a", 0, 0, 0], ["Te", "4i", 0.2006, 0, 0.1894], ["Te", "4i", 0.4922, 0, 0.2533]], "relaxed_in": "r²SCAN+rVV10", "starting_structure": "a calculated one from the Alexandria database"}, "values": {"host_band_gap_eV": 0.75, "stable_charges": [0], "transition_levels": [], "formation_energy_with_fermi_level_at_valence_band_top_eV": {"+2": 0.7, "+1": 0.75, "0": 0.24, "-2": 2.44}, "formation_energy_with_fermi_level_in_mid_gap_eV": 0.24, "growth_for_these_energies": {"favours_the_defect": "most", "chemical_potentials_from_elements_at_0_K_eV": {"Hg": 0.0, "Sn": -0.23}, "in_equilibrium_with": ["the phases into which the crystal would decompose, in its place", "elemental Hg", "solid Rb₂HgSnTe₄ from the Materials Project", "solid Rb₂Hg₃Te₄ from the Materials Project"]}, "opposite_growth": {"chemical_potentials_from_elements_at_0_K_eV": {"Hg": 0.0, "Sn": -0.13}, "in_equilibrium_with": ["the phases into which the crystal would decompose, in its place", "elemental Hg", "solid Rb₂HgSnTe₄ from the Materials Project", "solid SnTe from the Materials Project", "solid Rb₃SnTe₃ (structure by analogy)"], "adds_to_formation_energy_eV": 0.11}}, "ground_state": {"method": "r²SCAN+rVV10", "program": "our DFT code", "energy_above_hull_meV_per_atom": 28, "magnetic_order": "none"}, "notes_on_the_results": {"notes": ["Aligned by the mean electrostatic potential, HSE06's valence-band top lies 0.16 eV below r²SCAN+rVV10's, and its conduction-band bottom 0.25 eV above r²SCAN+rVV10's, whose gap is 0.34 eV with the supercell's settings. These values leave out spin–orbit coupling, which hardly changes the ground state's gap. Unless it is said below, a deep level stays put while those edges move, so its depth changes by that edge's shift.", "The defect is neutral at every Fermi level, with no level in the gap. No positive state was found to be stable in the gap (though the crossing (+2/0) lies only 0.23 eV inside the valence band). No negative state was found to be stable in the gap (though the crossing (0/−2) lies only 0.36 eV inside the conduction band).", "At a charge of 0, it has 4 Te at 2.78 to 3.39 Å and 4 Hg at 3.43 to 3.88 Å, where Sn had 6 Te at 3.21 to 3.26 Å and 4 Hg at 3.71 Å (of which 2 Te are now 3.66 to 4.17 Å away), and lies 0.6 Å off the site, and one Hg atom has moved 0.7 Å towards the defect's site.", "At a charge of +2 it or the atoms near it can rearrange, but the best such structure that was found misses being stable by 0.46 eV where it comes nearest: it has 5 Te at 2.81 to 3.44 Å and 2 Hg at 3.41 Å, where Sn had 6 Te at 3.21 to 3.26 Å and 4 Hg at 3.71 Å (of which 2 Hg are now 4.24 to 4.30 Å away and 1 Te is now 3.48 Å away), and lies 0.7 Å off the site, and 2 Te atoms have moved 0.8 to 0.9 Å towards the defect's site, and two Te have formed a bond of 2.81 Å.", "These energies put the crystal 28 meV per atom above its competing phases of other formulas, which is within the functional's error, so it is taken as level with them, which narrows the chemical potentials' range or fixes them.", "At a charge of +1 and −2, where it isn't stable, the last carriers may be the band's own, which only so small a cell holds near the defect. An electron that might trap itself beside it wasn't sought. Only the nearest neighbours are listed, so longer bonds may be left out.", "The remaining notes are on the crystal's structure and ground state.", "In r²SCAN+rVV10, a gap as narrow as this crystal's is often half the real one, or less."], "on_the_method": {"known_error": "This sort of defect wasn't checked systematically, but donors' levels deeper than 0.1 eV were 0.4 eV from measured ones on average, and anion vacancies' 0.6 eV; formation energies were 0.5 eV off for Schottky and Frenkel pairs, nearly all in halides, and a like calculation of neutral oxygen vacancies was 0.8 eV off."}}, "run_times": {"this_property": ["Our DFT code, r²SCAN single point, 2 runs (9 atoms): 14 s (36 k-points) and 34 s (135 k-points) on 4 vCPUs (Intel Xeon).", "Our DFT code, r²SCAN single point with band energies, 2 runs (9 atoms, 80 k-points): 13 s (bands at 63 k-points) and 17 s (bands at 142 k-points) on 16 vCPUs (Intel Xeon).", "Our DFT code, r²SCAN single point with band energies, 2 runs (9 atoms, 80 k-points): 36 s (bands at 4 k-points) and 46 s (bands at 30 k-points) on 4 vCPUs (Intel Xeon).", "Our DFT code, HSE06 single point with band energies (9 atoms, 72 k-points, bands at 7 k-points): 3.4 min on 32 vCPUs (Intel Xeon).", "Our DFT code, r²SCAN DFPT Γ-point phonons, permittivity and Born charges with their ground state (9 atoms, 80 k-points, 640-point k-mesh for the density and further k-points of its own for the field's response): 5.3 min on 16 vCPUs (Intel Xeon).", "Our DFT code, r²SCAN DFPT Γ-point phonons with their ground state (9 atoms, 288 k-points): 3.2 min on 16 vCPUs (Intel Xeon).", "pydefect, finite-size charge corrections, 25 runs: 2 to 6 s each on 4 vCPUs (AMD EPYC), summing to 76 s.", "Its runs, timed or not, include those on the perfect crystal, and any on an element, but not those behind its hull of competing phases."]}}